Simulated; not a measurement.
{"formula": "Gd2Ti2O7", "space_group": "C2/m", "property": "band gap", "method": {"name": "HSE06, without phonons or spin–orbit coupling", "program": "dft"}, "notes": ["HSE06 with spin–orbit coupling isn't set up here for magnets.", "Coordinates of k are in the reciprocal axes of the conventional cell.", "The remaining notes are on the crystal's structure and ground state.", "r²SCAN can choose the wrong magnetic order, or give one to a crystal that really has none."], "structure": {"cell": {"a": 6.938, "b": 9.421, "c": 5.216, "beta": 101.39}, "sites": [["Gd", "4g", 0, 0.3078, 0], ["Ti", "4i", 0.2406, 0, 0.4067], ["O", "2c", 0, 0, 0.5], ["O", "4i", 0.4159, 0, 0.7219], ["O", "8j", 0.2366, 0.1607, 0.2117]], "relaxed_in": "r²SCAN", "starting_structure": "a calculated one from the Alexandria database"}, "values": {"band_gap_eV": 5.63, "gap_type": "indirect", "valence_top_at": "zone-boundary point k = (0, 1, 0)", "conduction_bottom_at": "zone-boundary point k = (0.5, 0.5, 0)", "least_direct_gap_eV": 5.76, "least_direct_gap_at": "zone-boundary point k = (0, 1, 0.5)", "band_gap_with_spin_orbit_eV": null}, "measured": ["Measured on Gd2Ti2O7 (cubic pyrochlore, Fd-3m): band gap 3.5 eV."], "ground_state": {"method": "r²SCAN", "program": "dft", "energy_above_hull_meV_per_atom": 44, "band_gap_eV": 4.34, "magnetic_order": "antiferromagnetic"}, "notes_on_the_results": {"notes": ["The remaining notes are on the crystal's structure and ground state.", "The crystal lies 44 meV per atom above another structure of this formula, one from the Materials Project in space group Fd-3m."], "on_the_method": {"known_error": "In our tests on 35 oxides of early transition metals to which it gave over 4 eV, HSE06's gap was always wider than the measured one, mostly an edge of absorption, by 1.0 eV on average."}}, "run_times": {"this_property": ["HSE06 single point with band energies (11 atoms, 36 k-points, bands at 8 k-points, spin-polarised): 31 s on 16 vCPUs (AMD EPYC)."]}}